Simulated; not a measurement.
{"formula": "MgAu3In5", "space_group": "C2/c", "property": "relaxed structure and formation energy", "method": {"name": "r²SCAN", "program": "our DFT code", "known_error": "On alloys and other crystals with few anions or none in our tests, it missed measured formation enthalpies by 0.05 eV per atom and volumes by 1.5% on average. Its competing phases and elements may have used any of our builds. Put on one zero, their energies agreed within 0.13 meV per atom in nine of ten, but about one magnetic run in fifty ended in another state."}, "notes": ["A learned potential took the relaxation's first steps, and DFT finished it. No distortion of lower symmetry was looked for, except any that an order of spins or orbitals brings, so the crystal may be unstable against one.", "The values with spin–orbit coupling rest on a further run, with no atom moved. All the others leave it out. In our tests on six compounds, our DFT code and VASP differed by 0.01 eV per atom on average in the coupling's effect on the formation energy.", "The hull is built from a list of measured and predicted phases of these elements, in the same method. Most of those were relaxed by a learned potential and then loosely by DFT, which in a few left the potential's cell as it was.", "In our tests the cohesive energies of 22 transition metals missed by 0.4 eV per atom on average, and a compound carries its elements' errors in proportion.", "The states at the Fermi level are averaged over about 0.1 eV.", "A label such as Au1 counts that element's sites, in the structure's order.", "The formation energy is relative to hcp Mg, fcc Au and tetragonal In.", "Our list of phases has no other structure of this formula, so none was compared."], "structure": {"cell": {"a": 14.586, "b": 6.522, "c": 9.229, "beta": 108.51}, "sites": [["Mg", "4e", 0, 0.2512, 0.25], ["Au", "4a", 0, 0, 0], ["Au", "8f", 0.1648, 0.4991, 0.3322], ["In", "4e", 0, 0.7515, 0.25], ["In", "8f", 0.1651, 0.2496, 0.5801], ["In", "8f", 0.1661, 0.2502, 0.0852]], "relaxed_in": "r²SCAN", "before_relaxation": {"source": "a guess, made by putting other elements into another crystal's structure, and relaxing or resizing it with learned potentials", "space_group": "C2/c", "cell": {"a": 14.592, "b": 6.539, "c": 9.229, "beta": 108.32}, "sites": [["Mg", "4e", 0, 0.2496, 0.25], ["Au", "4a", 0, 0, 0], ["Au", "8f", 0.1642, 0.4971, 0.3317], ["In", "4e", 0, 0.7509, 0.25], ["In", "8f", 0.1653, 0.2489, 0.581], ["In", "8f", 0.1663, 0.2495, 0.0841]]}}, "values": {"formation_energy_eV_per_atom": -0.371, "energy_above_hull_meV_per_atom": 0, "cohesive_energy_eV_per_atom": 3.03, "band_gap_eV": 0.0, "states_at_fermi_level_per_eV_per_atom": 0.33, "unenhanced_sommerfeld_coefficient_mJ_per_K2_per_mol_of_atoms": 0.78, "density_g_per_cm3": 9.49, "volume_Å3_per_atom": 23.13, "magnetic_order": "none", "formation_energy_with_spin_orbit_eV_per_atom": -0.391, "band_gap_with_spin_orbit_eV": 0.0, "states_at_fermi_level_with_spin_orbit_per_eV_per_atom": 0.33, "dimensions_of_bonding": 3, "is_polar": false, "nearest_neighbours_Å": {"Mg–Au": 2.79, "Au–In": 2.8}, "neighbours": {"Mg": "4 Au (2 at 2.79 and 2 at 2.83 Å) and 6 In (2 at 3.23, 2 at 3.24 and 2 at 3.26 Å)", "Au1": "6 In (2 at 2.80 and 4 at 2.82 Å) and 2 Mg at 2.83 Å", "Au2": "1 Mg at 2.79 Å and 7 In at 2.80 to 2.86 Å", "In1": "4 Au (2 at 2.81 and 2 at 2.82 Å), 2 Mg at 3.26 Å and 4 In (2 at 3.26 and 2 at 3.27 Å)", "In2": "4 Au at 2.80 to 2.86 Å, 1 Mg at 3.23 Å and 5 In (4 at 3.26 and 1 at 3.28 Å)", "In3": "4 Au (1 at 2.80, 1 at 2.82 and 2 at 2.85 Å), 1 Mg at 3.24 Å and 5 In at 3.26 to 3.30 Å"}, "lowest_mixture_of_other_formulas": [{"formula": "AuIn2", "space_group": "Fm-3m", "share_of_atoms": 0.667, "formation_energy_eV_per_atom": -0.312, "structure_is_from": "the Materials Project"}, {"formula": "MgAuIn", "space_group": "F-43m", "share_of_atoms": 0.333, "formation_energy_eV_per_atom": -0.464, "structure_is_from": "Alexandria"}], "energy_above_that_mixture_meV_per_atom": -8}, "notes_on_the_results": {"notes": ["The relaxed crystal is itself among the listed phases, one built by analogy with a form of MgPt₃In₅.", "No lower state came from starting with parallel spins."]}, "run_times": {"relaxation_and_ground_state": ["The learned potential PET-MAD, first guess at the structure, which DFT may not use (18 atoms): 11 s on 4 vCPUs (AMD EPYC).", "Our DFT code, r²SCAN single point (18 atoms, 30 k-points, spin-polarised): 33 s on 4 vCPUs (Intel Xeon).", "Our DFT code, r²SCAN single point, 4 runs (18 atoms): from 13 s (96 k-points, spin-polarised, light settings) to 20 s (240 k-points) on 16 vCPUs (AMD EPYC), summing to 63 s.", "Our DFT code, r²SCAN relaxation, 2 runs (18 atoms, 4 steps): 24 s (108 k-points) and 38 s (240 k-points) on 16 vCPUs (AMD EPYC).", "Our DFT code, r²SCAN single point with band energies (18 atoms, 120 k-points, bands at 154 k-points): 33 s on 16 vCPUs (AMD EPYC).", "Our DFT code, r²SCAN single point with density of states (18 atoms, 50 k-points, 400-point k-mesh for the density of states): 23 s on 16 vCPUs (AMD EPYC).", "Our DFT code, r²SCAN+SOC single point with density of states (18 atoms, 50 k-points, 400-point k-mesh for the density of states): 93 s on 16 vCPUs (AMD EPYC).", "Together these used 76 vCPU-minutes."]}}